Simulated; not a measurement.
{"formula": "KHg2RhF8", "space_group": "P2/m", "property": "effective masses", "method": {"name": "r²SCAN without spin–orbit coupling or phonons, as the bare bands' conductivity masses, averaged over each edge's carriers at 300 K", "program": "The DFT code and BoltzTraP2 26.3.1"}, "notes": ["A carrier's mass is the harmonic mean over directions.", "The distance to the next band is the least at one k-point, among the states within 0.1 eV of the edge.", "Spin–orbit coupling on its heavy atoms can change the masses markedly.", "Coordinates of k are in the reciprocal axes of the conventional cell."], "caution": "Some of these results are doubtful; see the notes after them.", "values": {"electron_mass_mₑ": 0.73, "electron_masses_by_direction_mₑ": {"along b": 0.6, "at 8° from a": 0.71, "at 8° from the normal to the ab plane": 0.95}, "electron_density_of_states_mass_mₑ": 0.73, "effective_density_of_conduction_states_at_300_K_per_cm3": 1.6e+19, "conduction_bottom_at": "Γ", "distance_to_the_next_conduction_band_eV": 1.41, "hole_mass_mₑ": 10, "hole_masses_by_direction_mₑ": {"at 13° from [10−1]": 5.8, "along [101]": 12, "along b": 29}, "hole_density_of_states_mass_mₑ": 14, "effective_density_of_valence_states_at_300_K_per_cm3": 1.3e+21, "valence_top_at": "zone-boundary point k = (0, 0.5, 0)", "distance_to_the_next_valence_band_eV": 0.0}, "structure": {"cell": {"a": 4.339, "b": 7.461, "c": 5.439, "beta": 102.7}, "sites": [["K", "1a", 0, 0, 0], ["Hg", "2l", 0.5, 0.2504, 0.5], ["Rh", "1b", 0, 0.5, 0], ["F", "2m", 0.4321, 0, 0.7212], ["F", "2n", 0.4256, 0.5, 0.2242], ["F", "4o", 0.0483, 0.305, 0.7628]], "relaxed_in": "r²SCAN", "starting_structure": "a calculated one from the Alexandria database"}, "ground_state": {"method": "r²SCAN", "program": "dft", "energy_above_hull_meV_per_atom": 42, "magnetic_order": "none"}, "notes_on_the_results": {"notes": ["The gap of these bands, 1.07 eV, is well under HSE06's with spin–orbit coupling, 2.53, but HSE06 can overstate the gaps of such compounds, so either may be the nearer.", "The remaining notes are on the crystal's structure and ground state.", "In our tests on compounds of Rh, Ir, Pd, Pt or Au with oxygen or a halogen, so narrow a gap in r²SCAN was typically 45 to 65% narrower than HSE06's, which may itself be too wide."], "on_the_method": {"known_error": "We have no test on bands as narrow as its holes', whose masses depend strongly on the functional, and whose real carriers often hop as small polarons."}}, "run_times": {"this_property": ["r²SCAN single point with band energies, 5 runs (12 atoms, 48 k-points): from 6 s (bands at 105 k-points) to 20 s (bands at 222 k-points) on 16 vCPUs (Intel Xeon), summing to 72 s.", "BoltzTraP2, band interpolation and Boltzmann transport (12 atoms, 4 bands, 583 irreducible k-points): 7 s on 4 vCPUs (Intel Xeon).", "Together these used 20 vCPU-minutes."]}}